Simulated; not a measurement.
{"formula": "SrRhAsO6", "space_group": "P312", "property": "band gap and magnetic moments under pressure", "method": {"name": "r²SCAN, from cells of slightly less and more volume with the shape and atoms relaxed, at 0 K", "program": "dft", "known_error": "In our tests of r²SCAN on nine mostly stiff crystals without moments, the gap's dE/d ln V was on average 1.0 eV from the measured one and its dE/dP 7 meV per GPa, though a soft crystal's error per GPa can be many times that, and those tests say nothing of a magnet's slopes."}, "notes": ["The remaining notes are on the crystal's structure and ground state.", "r²SCAN can choose the wrong magnetic order, or give one to a crystal that really has none."], "caution": "Some of these results are doubtful; see the notes after them.", "values": {"gap_slope_with_pressure_meV_per_GPa": 2.8, "gap_slope_with_log_volume_eV": -0.29, "least_direct_gap_slope_with_log_volume_eV": -0.29, "log_moment_slope_with_log_volume": 0.09, "hydrostatic_bulk_modulus_GPa": 104}, "structure": {"cell": {"a": 5.034, "c": 5.398}, "sites": [["Sr", "1a", 0, 0, 0], ["Rh", "1d", "1/3", "2/3", 0.5], ["As", "1f", "2/3", "1/3", 0.5], ["O", "6l", 0.3897, 0.0164, 0.3043]], "relaxed_in": "r²SCAN", "starting_structure": "a calculated one from the Alexandria database"}, "ground_state": {"method": "r²SCAN", "program": "dft", "energy_above_hull_meV_per_atom": 89, "band_gap_eV": 0.26, "magnetic_order": "antiferromagnetic"}, "notes_on_the_results": {"notes": ["With 1% less and more volume (steps of 0.01 in ln V), and the shape and atoms relaxed, in the same magnetic order, the pressure changes by +1.06 and −1.02 GPa, which is a bulk modulus of 104 GPa. Each 1% of volume changes a by 0.18% and c by 0.64%.", "The r²SCAN gap changes by +3 meV when squeezed and by −2 meV when stretched, so dE/d ln V is −0.29 eV and dE/dP is 2.8 meV per GPa.", "The gap stays direct, so the least direct gap has nearly the same slope.", "The integral of the spin density's size, which is 0.23 μB per atom, changes by −0.09% when squeezed and by +0.09% when stretched, so d ln m/d ln V is 0.09.", "A slope of under 1 eV in the volume is within the method's error, so even its sign is unsure.", "The remaining notes are on the crystal's structure and ground state.", "Without a U, the gap in r²SCAN of a compound with moments on an open d shell can be several times too narrow.", "The ground state leaves out spin–orbit coupling, which is strong on Rh, and can change or remove the moments, and with them the order and any gap."]}, "run_times": {"this_property": ["r²SCAN relaxation in a fixed cell, 5 runs (18 atoms, 256 k-points, spin-polarised): from 17 s (1 step) to 28 s (4 steps) on 16 vCPUs (AMD EPYC), summing to 1.7 min.", "r²SCAN single point with band energies, 3 runs (18 atoms, 256 k-points, bands at 90 k-points, spin-polarised): 26 to 29 s each on 16 vCPUs (AMD EPYC), summing to 82 s.", "Together these used 50 vCPU-minutes."]}}